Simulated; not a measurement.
{"formula": "FrTcF6", "space_group": "R-3m", "property": "band gap", "method": {"name": "HSE06, without phonons or spin–orbit coupling", "program": "dft", "known_error": "In our one test on a magnet of a 4d or 5d metal HSE06's gap was about 2 eV wider than the measured one, and in 44 magnetic insulators of 3d metals it missed by 0.7 eV on average."}, "notes": ["Spin–orbit coupling, which is left out, may change this gap.", "Coordinates of k are in the reciprocal axes of the conventional cell.", "The remaining notes are on the crystal's structure and ground state.", "Nearly all the compounds of Fr from which the hull is built are copies of like elements' compounds, so a missing competing phase is likelier than usual.", "r²SCAN can choose the wrong magnetic order, or give one to a crystal that really has none."], "caution": "The crystal's structure or ground state is in some doubt; see the notes after the results.", "values": {"band_gap_eV": 1.99, "gap_type": "direct", "valence_top_at": "zone-boundary point k = (0.5, 0.5, 0)", "conduction_bottom_at": "zone-boundary point k = (0.5, 0.5, 0)", "least_direct_gap_eV": 1.99, "band_gap_with_spin_orbit_eV": null}, "structure": {"cell": {"a": 8.14, "c": 8.17}, "sites": [["Fr", "3a", 0, 0, 0], ["Tc", "3b", 0, 0, 0.5], ["F", "18h", 0.1083, 0.8917, 0.6337]], "relaxed_in": "r²SCAN", "starting_structure": "a guess, made by putting other elements into another crystal's structure, with its cell estimated from like compounds, by learned potentials and a fit to DFT's volumes"}, "ground_state": {"method": "r²SCAN", "program": "dft", "energy_above_hull_meV_per_atom": 0, "band_gap_eV": 0.33, "band_gap_with_spin_orbit_eV": 0.33, "magnetic_order": "ferromagnetic", "kind_of_order_is_decided_in_this_method": false}, "notes_on_the_results": {"notes": ["Both edges belong to the majority spin.", "HSE06 with spin–orbit coupling isn't set up here for magnets. The change that the coupling makes in r²SCAN would leave a gap of 2.00 eV, but what it does to this partly filled shell there needn't hold in HSE06.", "The remaining notes are on the crystal's structure and ground state.", "The magnetic order is undecided, since the lowest states are too close to rank with confidence.", "A distortion to a lower symmetry strains the crystal by up to 0.4% and shifts atoms by up to 0.03 Å, which is averaged out in the structure that is given."]}, "run_times": {"this_property": ["HSE06 single point with band energies (8 atoms, 45 k-points, bands at 5 k-points, spin-polarised): 26 s on 16 vCPUs (AMD EPYC)."]}}